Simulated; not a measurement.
{"material": "amorphous As₃₁Sb₂₆S₂₅Se₁₈", "nominal_atomic_percent": {"As": 31.0, "S": 25.0, "Sb": 26.0, "Se": 18.0}, "how_its_cells_were_made": "A learned potential (a NEP) cooled 6 melts of about 100 atoms (starting temperature 1200 K) at 0.7 K/ps, under 0.3 GPa, and another, PET-MAD, annealed them. VASP, in r²SCAN+rVV10 without spin, then relaxed each glass's atoms and volume at 0 K. The melts were cooled under a load, which was chosen to bring six trial glasses near their measured densities. So fast a quench leaves more disorder than a real glass has, and the composition may really crystallise or unmix.", "cell": "Number 2 of 6. One cell's values scatter about the glass's.", "atoms_in_the_cell": {"As": 32, "S": 25, "Sb": 26, "Se": 18}, "structure": {"method": "A learned potential's quench, last relaxed in r²SCAN+rVV10 by our DFT code.", "cubic_cell_side_angstrom": 14.132, "positions_angstrom": {"As": [[10.38, 10.98, 12.1], [3.91, 3.97, 7.99], [3.86, 10.39, 5.18], [3.9, 5.1, 5.7], [10.92, 5.79, 0.59], [5.31, 12.99, 7.8], [5.54, 6.94, 5.83], [10.86, 9.48, 0.06], [4.15, 8.68, 6.97], [11.23, 9.77, 10.15], [7.69, 14.02, 11.39], [9.94, 13.33, 10.62], [9.82, 2.85, 12.4], [3.19, 12.16, 6.81], [7.72, 1.7, 13.05], [12.98, 10.31, 1.12], [5.04, 12.55, 2.41], [2.06, 7.38, 6.52], [7.5, 4.27, 0.92], [2.57, 7.6, 4.09], [8.05, 5.96, 2.58], [11.91, 7.49, 13.19], [12.06, 6.23, 9.51], [10.99, 0.28, 8.61], [9.04, 5.04, 13.28], [6.18, 0.6, 6.22], [1.53, 9.85, 4.36], [10.61, 7.61, 11.09], [12.2, 10.46, 3.54], [9.75, 7.25, 7.06], [11.7, 0.31, 11.99], [12.92, 12.72, 0.65]], "S": [[2.81, 1.82, 6.17], [6.35, 7.84, 14.13], [12.72, 0.79, 10.02], [7.07, 8.4, 9.01], [2.18, 10.33, 13.11], [12.82, 6.79, 3.72], [4.26, 5.73, 1.7], [1.71, 4.23, 8.5], [2.55, 0.88, 9.63], [11.11, 12.42, 3.67], [11.58, 8.56, 7.18], [9.53, 12.61, 0.33], [12.85, 12.43, 12.5], [1.28, 1.14, 1.75], [8.19, 2.42, 4.0], [8.67, 11.4, 8.12], [0.45, 7.51, 0.88], [5.18, 3.67, 4.53], [4.27, 12.3, 10.98], [10.63, 1.53, 1.43], [7.9, 1.3, 7.58], [2.61, 9.48, 9.5], [0.17, 13.27, 5.54], [12.41, 4.38, 10.7], [8.76, 8.28, 5.33]], "Sb": [[13.08, 5.9, 6.0], [10.44, 10.86, 6.52], [6.96, 1.91, 9.77], [14.09, 5.14, 12.4], [7.44, 4.61, 4.82], [5.46, 5.57, 13.65], [3.04, 2.66, 11.27], [7.88, 10.75, 0.51], [0.83, 5.97, 2.77], [5.85, 7.5, 2.47], [3.38, 2.24, 1.13], [0.7, 2.32, 7.24], [6.7, 6.13, 8.13], [8.4, 0.47, 1.26], [1.54, 13.19, 0.43], [2.76, 8.27, 0.35], [6.83, 11.23, 6.47], [4.0, 9.92, 11.48], [12.84, 0.06, 3.77], [10.5, 2.99, 3.43], [13.7, 9.58, 11.19], [10.01, 8.74, 3.1], [0.89, 11.22, 9.16], [2.46, 13.86, 4.8], [1.99, 13.12, 11.12], [7.83, 7.81, 11.27]], "Se": [[2.72, 11.77, 2.3], [10.59, 5.11, 6.22], [0.87, 2.68, 12.63], [8.0, 10.37, 11.61], [7.54, 13.2, 4.92], [11.24, 1.34, 5.32], [7.98, 10.36, 3.15], [5.79, 12.32, 0.15], [5.01, 0.84, 2.65], [12.68, 4.2, 0.31], [4.44, 5.89, 9.36], [0.02, 3.73, 5.09], [9.15, 3.29, 10.09], [0.03, 7.34, 9.81], [3.05, 6.87, 12.4], [4.1, 1.03, 13.07], [0.53, 9.24, 6.45], [12.09, 12.3, 7.97]]}}, "density": {"method": "The volume that VASP's r²SCAN+rVV10 gave after the learned potential's quench.", "known_error": "It was about 4% under the measured density in 32 chalcogenide glasses and films.", "g_per_cm3": 4.58}, "thermal_conductivity": {"method": "Calculated by the harmonic theory of Allen and Feldman, in r²SCAN+rVV10 without spin, by our plane-wave PAW DFT code. That relaxed the cell's atoms again at its volume, to 0.003 eV/Å, and found its force constants by perturbation theory, at 300 eV and Γ. They were interpolated to 4×4×4 wavevectors, with the long-ranged forces of the Born charges. A mode's diffusivity sums its couplings to the others by the heat flux, and we gave that sum's delta function a Gaussian's standard deviation of 0.42 meV, which is four spacings of the lower half of the modes. The modes have Bose–Einstein statistics, and the structure is frozen at every temperature. Anharmonicity, the long free paths of sound waves, any electrons' heat and a film's interfaces are left out.", "known_error": "It usually reads low, and it failed its check on changes. For about 35 chalcogenide glasses and films at room temperature, it gave a median of about 0.75 of the measured value, and 0.6 to 1.15 for eight in ten. Most bulk selenides read about 0.7, as did Ge₂Sb₂Te₅, the best-measured film, while one laboratory's films and two Te-rich glasses mostly read high. It followed the changes among bulk Ge–Ga–Se glasses, but among like tellurides it did worse than assuming none. Other temperatures are unchecked, and many such glasses soften or crystallise below 600 K.", "at_300_k_w_per_m_k": 0.15, "along_x_y_and_z_at_300_k_w_per_m_k": [0.147, 0.157, 0.146], "by_temperature_w_per_m_k": {"100 K": 0.135, "150 K": 0.143, "200 K": 0.147, "250 K": 0.149, "300 K": 0.15, "400 K": 0.151, "500 K": 0.152, "600 K": 0.152}}, "dielectric_response": {"method": "Perturbation theory in r²SCAN+rVV10 by our DFT code, on one shifted k-point, with the ions' part from the harmonic modes at Γ. One soft mode can dominate that part in a cell.", "known_error": "These weren't checked against measurements, and defect levels in a quenched cell's gap can inflate them. In 99 chalcogenide cells the electronic constant was a median 6% above that of a method in VASP, and the static one 9%. In this cell, the program warned that the k-points may be too few for this response.", "electronic_dielectric_constant": 10.5, "static_dielectric_constant": 16.4, "mean_born_charges_e": {"As": 0.37, "S": -1.96, "Sb": 2.59, "Se": -1.68}}, "run_times": ["r²SCAN+rVV10 relaxation, perturbation theory with a field and Allen–Feldman sums in our DFT code (101 atoms): 928 s on 16 vCPUs (AMD EPYC)."]}